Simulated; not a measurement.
{"material": "amorphous Ta₅₁Nb₄₉ oxide", "family": "amorphous high-κ oxides", "design": {"base": "Ta", "second": "Nb", "second_percent": 49, "third": null, "third_percent": 0, "fourth": null, "fourth_percent": 0, "nitrogen": 0}, "nominal_atomic_percent": {"Nb": 14.0, "O": 71.43, "Ta": 14.57}, "method": "One cell of this glass, which learned potentials quenched from the melt and DFT then relaxed. One cell's values scatter about the glass's. Springs kept the hot anions from pairing. So fast a quench leaves more disorder than a real glass has, and the composition may really crystallise or unmix. VASP then calculated the cells in r²SCAN+rVV10 at one k-point, without spin. A cell counts as relaxed if no force is over 0.15 eV/Å. A learned potential proposes how the ions follow a strain or a field, and directions in which it slides are pinned. That can leave one cell's modulus a fifth too high. The moduli are Voigt's averages, an upper bound. Neighbours are counted within 1.32 times the cation's usual distance to its three nearest anions, and their means are over the cations. The mean bond length averages each kind of bond's median. The formation energy is from the elements' crystals and molecules, whose runs had their own cutoff and k-meshes, with no correction. The electrons' responses are plain r²SCAN's. The spectrum is of independent electrons on a finer mesh, with the empty bands raised by HSE06's shift. Tauc's line is fitted where α is 30,000 to 200,000 per cm, and no gap is given where it ends well below the cells' lowest transitions. The index is at 633 nm, from ε∞ in a finite field, with that spectrum's dispersion.", "check_against_measurements": {"summary": "Against measurements on dense films and bulk glasses of oxides and oxynitrides, this method's mean error, and its root-mean-square error in a change, were: density 1% low and 5% (45 cases); Young's modulus 18% low and 21% (29 cases); index 1% high and 3% (34 cases); dielectric constant κ 3% low and 37% (76 cases); Tauc gap 13% low and 23% (31 cases, and 1 with no value). Over amorphous materials of all sorts, they were 1% high and 2% for 50 bond lengths, and 1% high and 13% for 53 coordination numbers. No formation energy or thermal conductivity was compared.", "properties": {"density": {"bar": "met", "least_change_taken_as_resolved": "12%"}, "Young's modulus": {"bar": "missed, with an error in a change of 21% (23% among films), against a bar of 11% and 64% for predicting no change", "least_change_taken_as_resolved": "26%"}, "refractive index": {"bar": "missed, with an error in a change of 4.1% among films, against a bar of 3.5% and 19% for predicting no change", "least_change_taken_as_resolved": "7%"}, "dielectric constant κ": {"bar": "missed, with an error in a change of 37% (45% among films), against a bar of 15% and 90% for predicting no change", "least_change_taken_as_resolved": "57%"}, "Tauc gap": {"bar": "missed, with an error in a change of 23%, against a bar of 9% and 39% for predicting no change", "least_change_taken_as_resolved": "26%"}, "mean bond length": {"bar": "missed, with an error in a change of 2.7% among films, against a bar of 2% and 22% for predicting no change", "least_change_taken_as_resolved": "4%"}, "mean coordination number": {"bar": "missed, with an error in a change of 13% (15% among films), against a bar of 10% and 69% for predicting no change", "least_change_taken_as_resolved": "17%"}}}, "atoms_in_the_cell": {"Nb": 14, "O": 70, "Ta": 14}, "density_g_per_cm3": 5.917, "youngs_modulus_gpa": 84.848, "mean_coordination": 5.893, "mean_bond_length_angstrom": 1.979, "formation_energy_ev_per_atom": -2.928, "static_dielectric_constant": 23.68, "refractive_index": 2.154, "tauc_gap_ev": 4.344, "bulk_modulus_gpa": 66.233, "shear_modulus_gpa": 32.976, "electronic_dielectric_constant": 4.419, "hse06_gap_between_levels_at_gamma_ev": 4.362, "failures": [], "structure_from_the_learned_potential": {"cubic_cell_side_angstrom": 11.216, "positions_angstrom": {"Nb": [[6.782, 4.308, 6.002], [1.217, 9.48, 5.404], [8.395, 6.749, 7.335], [0.529, 6.54, 7.87], [0.087, 9.628, 8.521], [5.917, 2.854, 1.949], [4.01, 6.648, 5.175], [2.408, 3.103, 3.244], [5.962, 5.471, 11.044], [8.478, 9.871, 5.941], [10.12, 9.131, 3.128], [4.834, 11.197, 5.571], [4.588, 2.606, 8.206], [0.947, 0.349, 2.052]], "O": [[10.565, 5.265, 8.657], [9.648, 2.556, 9.79], [10.423, 10.682, 2.004], [4.426, 10.335, 7.338], [6.321, 2.452, 8.828], [5.71, 9.779, 1.882], [1.371, 1.692, 8.35], [4.243, 3.388, 2.696], [4.054, 6.497, 7.054], [2.156, 7.913, 4.948], [4.202, 5.976, 11.041], [4.02, 8.086, 9.293], [10.341, 3.751, 0.978], [6.241, 9.751, 9.322], [8.479, 7.23, 9.125], [4.751, 8.17, 4.344], [0.539, 2.157, 2.828], [6.85, 3.686, 3.887], [5.501, 5.629, 4.797], [0.044, 7.997, 9.357], [10.266, 9.332, 5.248], [9.498, 9.529, 7.801], [3.861, 0.94, 9.019], [6.419, 10.028, 5.259], [8.258, 9.307, 3.802], [6.267, 4.903, 1.812], [3.764, 4.085, 8.905], [8.732, 0.313, 4.981], [6.016, 1.334, 5.456], [10.766, 11.189, 9.476], [5.85, 5.82, 9.193], [7.568, 8.194, 6.48], [10.688, 4.86, 4.508], [4.522, 10.753, 3.734], [8.987, 5.215, 2.601], [2.855, 5.62, 4.107], [0.883, 1.099, 0.295], [2.762, 1.18, 2.671], [8.203, 4.488, 10.326], [3.776, 1.507, 6.631], [7.663, 2.4, 0.934], [10.067, 6.83, 6.704], [1.217, 5.845, 6.247], [0.698, 3.599, 10.196], [2.014, 6.125, 8.944], [7.984, 2.888, 6.036], [0.769, 10.131, 3.682], [2.341, 2.994, 4.939], [5.821, 3.532, 11.055], [8.88, 9.397, 10.482], [6.631, 1.377, 2.978], [6.82, 7.366, 2.961], [7.174, 6.959, 0.268], [7.942, 5.781, 5.157], [5.172, 3.676, 6.67], [9.272, 2.515, 3.493], [2.688, 10.699, 5.633], [4.877, 1.397, 1.119], [2.308, 10.334, 1.552], [11.181, 7.48, 3.514], [10.186, 6.257, 11.165], [7.881, 0.729, 10.017], [4.194, 10.352, 11.114], [1.122, 4.632, 2.769], [0.669, 10.83, 6.926], [2.235, 10.144, 8.863], [9.404, 8.226, 1.637], [7.693, 10.994, 7.3], [0.883, 8.393, 7.089], [7.543, 5.044, 7.533]], "Ta": [[0.918, 6.041, 4.338], [2.46, 0.332, 7.519], [7.352, 5.595, 3.343], [3.924, 6.167, 8.997], [7.6, 2.636, 10.343], [4.123, 11.038, 1.752], [10.2, 4.517, 10.402], [6.222, 9.074, 3.519], [4.302, 9.935, 9.323], [10.436, 3.826, 2.833], [7.972, 10.382, 9.099], [0.249, 1.785, 9.873], [7.784, 1.813, 4.436], [8.865, 7.606, 11.077]]}}, "structure_relaxed_by_dft": {"cubic_cell_side_angstrom": 11.161, "positions_angstrom": {"Nb": [[6.766, 4.229, 6.026], [1.155, 9.396, 5.33], [8.36, 6.699, 7.251], [0.543, 6.458, 7.791], [0.157, 9.561, 8.507], [5.944, 2.792, 1.99], [4.004, 6.592, 5.178], [2.419, 3.114, 3.191], [5.917, 5.468, 11.053], [8.472, 9.81, 5.964], [10.045, 9.081, 3.066], [4.798, 0.038, 5.534], [4.524, 2.618, 8.18], [0.923, 0.332, 1.981]], "O": [[10.48, 5.22, 8.567], [9.518, 2.619, 9.656], [10.317, 10.625, 1.96], [4.375, 10.266, 7.276], [6.268, 2.465, 8.787], [5.643, 9.697, 1.901], [1.318, 1.646, 8.252], [4.279, 3.329, 2.78], [4.026, 6.445, 7.046], [2.135, 7.814, 4.928], [4.148, 5.997, 11.03], [4.084, 8.1, 9.212], [10.274, 3.73, 0.952], [6.362, 9.833, 9.252], [8.421, 7.17, 9.06], [4.737, 8.154, 4.416], [0.544, 2.155, 2.731], [6.866, 3.629, 3.905], [5.501, 5.578, 4.788], [11.128, 7.96, 9.333], [10.256, 9.222, 5.204], [9.473, 9.387, 7.699], [3.857, 0.879, 8.97], [6.408, 10.058, 5.254], [8.223, 9.266, 3.799], [6.225, 4.88, 1.848], [3.701, 4.084, 8.895], [8.806, 0.282, 4.984], [5.979, 1.407, 5.449], [10.346, 0.029, 9.222], [5.807, 5.769, 9.188], [7.509, 8.131, 6.378], [10.666, 4.816, 4.496], [4.472, 10.786, 3.716], [8.947, 5.196, 2.615], [2.875, 5.534, 4.074], [0.742, 0.971, 0.162], [2.735, 1.201, 2.519], [8.127, 4.549, 10.344], [3.709, 1.516, 6.596], [7.677, 2.511, 0.999], [10.039, 6.796, 6.626], [1.251, 5.739, 6.219], [0.66, 3.527, 10.106], [1.979, 6.147, 8.963], [7.996, 2.831, 6.085], [0.792, 10.124, 3.618], [2.258, 2.91, 4.875], [5.745, 3.518, 11.032], [8.847, 9.349, 10.471], [6.675, 1.294, 2.991], [6.789, 7.331, 3.017], [7.098, 6.969, 0.293], [7.922, 5.71, 5.205], [5.1, 3.686, 6.664], [9.248, 2.488, 3.505], [2.66, 10.597, 5.601], [4.932, 1.385, 1.115], [2.276, 10.259, 1.494], [0.003, 7.45, 3.457], [10.178, 6.24, 11.112], [7.835, 0.8, 10.112], [4.213, 10.335, 11.04], [1.121, 4.645, 2.7], [0.635, 10.733, 6.839], [2.102, 10.11, 8.864], [9.338, 8.145, 1.631], [7.744, 11.022, 7.29], [0.904, 8.321, 7.091], [7.488, 5.003, 7.551]], "Ta": [[0.948, 6.004, 4.276], [2.427, 0.28, 7.451], [7.308, 5.554, 3.368], [3.899, 6.182, 9.007], [7.516, 2.694, 10.324], [4.097, 10.981, 1.712], [10.138, 4.512, 10.339], [6.203, 9.05, 3.55], [4.487, 9.944, 9.251], [10.391, 3.799, 2.812], [8.194, 10.494, 9.081], [0.14, 1.755, 9.727], [7.795, 1.759, 4.472], [8.807, 7.543, 10.976]]}}, "run_times": ["melt and quench on the learned potential PET-MAD-S 1.6, 6 runs (98 atoms): 4,068 to 7,505 s each on 4 vCPUs (AMD EPYC, Intel Xeon).", "r²SCAN+rVV10 relaxation in VASP, 6 runs (98 atoms): 383 to 1,455 s each on 16 vCPUs (AMD EPYC, Intel Xeon).", "r²SCAN response to a field in VASP, 4 runs (98 atoms): 2,227 to 3,249 s each on 16 vCPUs (AMD EPYC, Intel Xeon).", "r²SCAN+rVV10 force constants in VASP, 4 runs (98 atoms): 567 to 1,220 s each on 16 vCPUs (AMD EPYC, Intel Xeon).", "r²SCAN+rVV10 elastic constants in VASP, 6 runs (98 atoms): 1,061 to 1,434 s each on 16 vCPUs (AMD EPYC, Intel Xeon).", "HSE06 levels in VASP, 4 runs (98 atoms): 211 to 529 s each on 16 vCPUs (AMD EPYC).", "r²SCAN optical spectrum in VASP, 4 runs (98 atoms): 539 to 862 s each on 16 vCPUs (AMD EPYC, Intel Xeon).", "r²SCAN response to a field in VASP (again, by damped steps, as the Born charges had missed their sum rule) (98 atoms): 4,603 s on 16 vCPUs (Intel Xeon)."]}